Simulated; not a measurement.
{"series": "Capture at the levels of Li_Al–Sc_Al in wurtzite AlN", "what_changes": "the charge", "about": "These values are gathered from the members' own records, and the series may have further members that aren't given here. A pair of members is compared in the methods that have both. The methods disagree on it if two put it in opposite orders, each by more than any stated margin, and it's otherwise too close to tell if one is within that margin. Signs are counted likewise. A percentage is null where the mean size is within the margin. Agreement between methods doesn't show that they're right.", "quantities": [{"quantity": "the level above the valence band, in eV", "methods_and_checks": ["DFT, in supercells of 120 to 224 sites, with the screened hybrid HSE06, r²SCAN with 1/ε∞ of exact exchange (DD-r²SCAN), the middle-range hybrid HISS and plain r²SCAN. Each has its own band edges and its own curves, along the line between the two charges' minima. A small v is a vacancy. HSE06's levels passed their lab check, missing 55 measured ones, mostly in Si, Ge and GaN, by 0.13 eV on average (10% of the gap), while HISS's and r²SCAN's failed it. HSE06's differences within a host missed by 0.14 eV, nearly their own mean size, its only three in oxides were about 0.4 eV too shallow, and no gate oxide or silicon nitride was checked."], "members": [{"member": "(+1/0)", "note": "Its own record has further notes. It's outside the gap in r²SCAN.", "HSE06": 0.44, "DD-r²SCAN": 0.96, "HISS": 0.85, "r²SCAN": 0.0}, {"member": "(0/-1)", "note": "Its own record has further notes.", "HSE06": 1.13, "DD-r²SCAN": 1.66, "HISS": 1.59, "r²SCAN": 0.7}, {"member": "(-1/-2)", "HSE06": 1.75, "DD-r²SCAN": 2.28, "HISS": 2.21, "r²SCAN": 1.3}], "agreement": {"margin": 0.03, "all methods": {"on_each_member's_sign": {"disagree": 0}, "on_each_pair's_order": {"agree": 3, "disagree": 0}}, "DD-r²SCAN against HSE06": {"on_each_member's_sign": {"agree": 3, "disagree": 0}, "on_each_pair's_order": {"agree": 3, "disagree": 0}, "mean_difference": 0.527, "mean_absolute_difference_as_percent_of_the_mean_size": 47.6, "mean_absolute_difference_in_changes_between_members_as_percent_of_their_mean_size": 0.8}, "HISS against HSE06": {"on_each_member's_sign": {"agree": 3, "disagree": 0}, "on_each_pair's_order": {"agree": 3, "disagree": 0}, "mean_difference": 0.443, "mean_absolute_difference_as_percent_of_the_mean_size": 40.1, "mean_absolute_difference_in_changes_between_members_as_percent_of_their_mean_size": 3.8}, "r²SCAN against HSE06": {"on_each_member's_sign": {"disagree": 0}, "on_each_pair's_order": {"agree": 3, "disagree": 0}, "mean_difference": -0.44, "mean_absolute_difference_as_percent_of_the_mean_size": 39.8, "mean_absolute_difference_in_changes_between_members_as_percent_of_their_mean_size": 1.5}}}, {"quantity": "the mean of the two charges' relaxation energies, in eV", "methods_and_checks": ["DFT, in supercells of 120 to 224 sites, with the screened hybrid HSE06, r²SCAN with 1/ε∞ of exact exchange (DD-r²SCAN), the middle-range hybrid HISS and plain r²SCAN. Each has its own band edges and its own curves, along the line between the two charges' minima. A small v is a vacancy. These missed their lab check: 20 in HSE06, mostly in GaN, were too large by 0.17 eV on average (53% of their mean), as an offset and not a factor, though changes within a host were good to 28%."], "members": [{"member": "(+1/0)", "note": "Its own record has further notes. r²SCAN's rests on an extended curve.", "HSE06": 0.72, "DD-r²SCAN": 0.85, "HISS": 0.93, "r²SCAN": 0.51}, {"member": "(0/-1)", "note": "Its own record has further notes.", "HSE06": 0.72, "DD-r²SCAN": 0.86, "r²SCAN": 0.51}, {"member": "(-1/-2)", "HSE06": 0.74, "DD-r²SCAN": 0.84, "HISS": 0.92, "r²SCAN": 0.55}]}, {"quantity": "the classical barrier to capturing a hole, in eV, where the level is in the gap and the curves give one under 2.5", "methods_and_checks": ["DFT, in supercells of 120 to 224 sites, with the screened hybrid HSE06, r²SCAN with 1/ε∞ of exact exchange (DD-r²SCAN), the middle-range hybrid HISS and plain r²SCAN. Each has its own band edges and its own curves, along the line between the two charges' minima. A small v is a vacancy. These missed their lab check: half of 16 in HSE06 were 0.12 to 2.3 eV where the measured activation energy is under 0.09, so a high one doesn't show that the real capture is slow."], "members": [{"member": "(+1/0)", "note": "Its own record has further notes. HSE06's, DD-r²SCAN's and HISS's rest on an extended curve.", "HSE06": 0.02, "DD-r²SCAN": 0.0, "HISS": 0.0}, {"member": "(0/-1)", "note": "Its own record has further notes. HSE06's, DD-r²SCAN's, HISS's and r²SCAN's rest on an extended curve.", "r²SCAN": 0.05}, {"member": "(-1/-2)", "note": "HSE06's, DD-r²SCAN's, HISS's and r²SCAN's rest on an extended curve."}]}]}